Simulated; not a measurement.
{"formula": "Sr2Zn4In3Ga", "space_group": "P-4m2", "property": "relaxed structure and formation energy", "method": {"name": "r²SCAN", "program": "dft", "known_error": "On alloys and other crystals with few anions or none in our tests, it missed measured formation enthalpies by 0.05 eV per atom and volumes by 1.5% on average. Its competing phases and elements may have used any of our builds. Put on one zero, their energies agreed within 0.13 meV per atom in nine of ten, but about one magnetic run in fifty ended in another state."}, "notes": ["A learned potential took the relaxation's first steps, and DFT finished it. No distortion of lower symmetry was looked for, except any that an order of spins or orbitals brings, so the crystal may be unstable against one.", "The hull is built from a list of measured and predicted phases of these elements, in the same method. Most of those were relaxed by a learned potential and then loosely by DFT, which in a few left the potential's cell as it was.", "The states at the Fermi level are averaged over about 0.1 eV.", "A label such as Zn1 counts that element's sites, in the structure's order.", "Our list of phases has no other structure of this formula, so none was compared."], "values": {"formation_energy_eV_per_atom": -0.357, "energy_above_hull_meV_per_atom": 67, "cohesive_energy_eV_per_atom": 2.31, "band_gap_eV": 0.0, "states_at_fermi_level_per_eV_per_atom": 0.38, "unenhanced_sommerfeld_coefficient_mJ_per_K2_per_mol_of_atoms": 0.9, "density_g_per_cm3": 6.13, "volume_Å3_per_atom": 23.07, "magnetic_order": "none", "dimensions_of_bonding": 3, "is_polar": false, "nearest_neighbours_Å": {"Zn–In": 2.67, "Zn–Ga": 2.7, "Sr–Zn": 3.45}, "neighbours": {"Sr": "8 Zn (4 at 3.45 and 4 at 3.65 Å), 6 In (4 at 3.46 and 2 at 3.60 Å) and 2 Ga at 3.60 Å", "Zn1 and Zn2": "4 In at 2.72 Å, 4 Zn at 3.19 Å and 4 Sr at 3.65 Å [distorted cuboctahedron]", "Zn3": "3 In (1 at 2.67 and 2 at 2.70 Å), 2 Ga at 2.70 Å and 4 Sr at 3.45 Å", "In1": "4 Zn at 2.70 Å, 4 Ga at 3.19 Å and 4 Sr at 3.60 Å [distorted cuboctahedron]", "In2": "5 Zn (1 at 2.67 and 4 at 2.72 Å) and 4 Sr at 3.46 Å", "Ga": "4 Zn at 2.70 Å, 4 In at 3.19 Å and 4 Sr at 3.60 Å [distorted cuboctahedron]"}, "lowest_mixture_of_other_formulas": [{"formula": "Sr4Zn51", "space_group": "R-3", "share_of_atoms": 0.419, "formation_energy_eV_per_atom": -0.219, "structure_is_from": "the Materials Project"}, {"formula": "SrIn2", "space_group": "P6_3/mmc", "share_of_atoms": 0.4, "formation_energy_eV_per_atom": -0.621, "structure_is_from": "the Materials Project"}, {"formula": "SrGa4", "space_group": "I4/mmm", "share_of_atoms": 0.125, "formation_energy_eV_per_atom": -0.479, "structure_is_from": "the Materials Project"}, {"formula": "SrZnIn3", "space_group": "I4mm", "share_of_atoms": 0.055, "formation_energy_eV_per_atom": -0.421, "structure_is_from": "the Materials Project"}], "energy_above_that_mixture_meV_per_atom": 67}, "structure": {"cell": {"a": 4.508, "c": 11.353}, "sites": [["Sr", "2g", 0, 0.5, 0.2527], ["Zn", "1a", 0, 0, 0], ["Zn", "1b", 0.5, 0.5, 0], ["Zn", "2g", 0, 0.5, 0.6313], ["In", "1c", 0.5, 0.5, 0.5], ["In", "2g", 0, 0.5, 0.8662], ["Ga", "1d", 0, 0, 0.5]], "relaxed_in": "r²SCAN", "before_relaxation": {"source": "a calculated one from the Alexandria database", "space_group": "P-4m2", "cell": {"a": 4.581, "c": 11.411}, "sites": [["Sr", "2g", 0, 0.5, 0.2518], ["Zn", "1a", 0, 0, 0], ["Zn", "1b", 0.5, 0.5, 0], ["Zn", "2g", 0, 0.5, 0.6314], ["In", "1c", 0.5, 0.5, 0.5], ["In", "2g", 0, 0.5, 0.8668], ["Ga", "1d", 0, 0, 0.5]]}}, "notes_on_the_results": {"notes": ["The formation energy is relative to fcc Sr (ferromagnetic in r²SCAN, unlike the real metal; the moments lower that metal by about 8 meV per Sr atom), hcp Zn, tetragonal In and α-Ga.", "No lower state came from starting with parallel spins."]}, "run_times": {"relaxation_and_ground_state": ["The learned potential PET-MAD, first guess at the structure, which DFT may not use (10 atoms): 11 s on 4 vCPUs (Intel Xeon).", "r²SCAN single point, 5 runs (10 atoms): from 11 s (128 k-points, light settings) to 20 s (384 k-points) on 4 vCPUs (AMD EPYC), summing to 76 s.", "r²SCAN relaxation (10 atoms, 196 k-points, 4 steps): 10 s on 16 vCPUs (AMD EPYC).", "r²SCAN single point with band energies (10 atoms, 196 k-points, bands at 121 k-points): 19 s on 16 vCPUs (AMD EPYC).", "Together these used 14 vCPU-minutes."]}}